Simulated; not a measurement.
{"formula": "Ca2MgIn", "space_group": "Cmcm", "property": "electric field gradients and quadrupole couplings", "method": {"name": "r²SCAN", "program": "dft", "known_error": "In our tests on 74 crystals, 83 quadrupole couplings of various elements lay typically 10% from the measured ones, and within 25% four times in five, though small ones can be far off."}, "notes": ["The gradients are for atoms at rest. Vzz is the tensor's principal value of largest size. A coupling is the size of eQVzz/h, for the isotope's tabulated quadrupole moment Q (Stone, IAEA, INDC(NDS)-0833, 2021).", "Spin–orbit coupling is left out, which can move the gradients at and beside In. In our tests it moved some heavy elements' by next to nothing, and Bi's in Bi₂Se₃ by over half."], "caution": "Some of these results are doubtful; see the notes after them.", "structure": {"cell": {"a": 9.735, "b": 8.263, "c": 5.973}, "sites": [["Ca", "8g", 0.182, 0.3538, 0.25], ["Mg", "4a", 0, 0, 0], ["In", "4c", 0, 0.6937, 0.25]], "relaxed_in": "r²SCAN", "starting_structure": "a guess, made by putting other elements into another crystal's structure, and relaxing or resizing it with learned potentials"}, "values": {"sites": {"Ca": {"Vzz_1e21_V_per_m2": -1.01, "asymmetry": 0.84, "isotope": "43Ca", "quadrupole_coupling_size_MHz": 0.992, "highest_NQR_line_MHz": 0.196}, "Mg": {"Vzz_1e21_V_per_m2": -1.35, "asymmetry": 0.38, "isotope": "25Mg", "quadrupole_coupling_size_MHz": 6.5, "highest_NQR_line_MHz": 1.9}, "In": {"Vzz_1e21_V_per_m2": -3.83, "asymmetry": 0.51, "Vzz_axis": "along a", "isotope": "115In", "quadrupole_coupling_size_MHz": 71.5, "highest_NQR_line_MHz": 11.7}}}, "ground_state": {"method": "r²SCAN", "program": "dft", "energy_above_hull_meV_per_atom": 1, "magnetic_order": "none"}, "notes_on_the_results": {"notes": ["By Löwdin's projections, In's p orbital along the axis of Vzz holds 1.13 electrons, and the two across it 1.05 each on average. These counts move charge from anions to cations, so they compare only between sites with like neighbours, and to about 0.03 electron. In our tests an imbalance of under 0.2 electron followed the gradient poorly.", "At Ca and Mg, a coarser mesh of k-points may change the gradient by up to a quarter, or by 0.04 × 10²¹ V/m² where it is small.", "Where the asymmetry is near 1, Vzz's sign and axis say little.", "The remaining notes are on the crystal's structure and ground state.", "Learned potentials relaxed some other structures of this formula and put them higher, and DFT didn't calculate them, so one may still be lower."]}, "run_times": {"this_property": ["r²SCAN single point with electric field gradients, 2 runs (8 atoms): 10 s (800 k-points) and 41 s (1,694 k-points) on 16 vCPUs (Intel Xeon).", "r²SCAN single point (8 atoms, 360 k-points): 67 s on 4 vCPUs (Intel Xeon).", "Together these used 18 vCPU-minutes."]}}